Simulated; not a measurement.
{"formula": "La4Sn2O", "space_group": "I4/mmm", "property": "shifts of the vibrations at Γ with pressure", "method": {"name": "harmonic modes at Γ, from force constants by displacements in r²SCAN, in cells with 2% less and more volume, with the shape and atoms relaxed, in the same magnetic order", "program": "The DFT code, with our own scripts for the modes and their slopes", "known_error": "In our only test on a metal, Sb, the slope was nearly twice the measured one, while in 14 insulators without moments, half of 62 measured slopes, all under 10 cm⁻¹ per GPa, were met within 0.4."}, "notes": ["A Grüneisen parameter is −d ln ν/d ln V, and a slope is that times the frequency over the bulk modulus, both at zero pressure and 0 K.", "Under 50 cm⁻¹ neither a Grüneisen parameter nor a slope counts as a value, since a small error in the forces can change them much.", "In our tests, two codes' Grüneisen parameters differed by up to 0.15 for lines above 170 cm⁻¹, and mostly by up to 0.4 for those from 90 to 150, and none under 90 was compared. For a line near 90 cm⁻¹ that pressure softens fast, they were −5.9 and −4.4.", "In our tests on 20 non-magnetic metals in r²SCAN, 1.5 times the k-points along each axis changed the highest line's Grüneisen parameter by 3% or less in 18, and by 10 and 14% in the other two.", "The k-points can move a metal's low modes far: in our tests a denser mesh raised one by half in one metal, and made a large imaginary one real in another.", "Wavevectors q are in the reciprocal axes of the conventional cell.", "The values leave out spin–orbit coupling.", "The remaining notes are on the crystal's structure and ground state.", "r²SCAN can give a metal moments that are too large, or that the real one lacks, and can choose the wrong order."], "caution": "Some of these results are doubtful; see the notes after them.", "values": {"highest_mode_slope_cm-1_per_GPa": 11.4, "highest_mode_gruneisen_parameter": 1.97, "least_gruneisen_parameter_of_modes_from_50_cm-1": -1.3, "modes": [{"frequency_cm-1": 28, "symmetry": "A2u", "allowed_in": "infrared", "gruneisen_parameter": null, "slope_cm-1_per_GPa": null, "kinetic_energy_and_motion": "O 50%, La 50%"}, {"frequency_cm-1": 59, "symmetry": "Eg", "allowed_in": "Raman", "gruneisen_parameter": 0.2, "slope_cm-1_per_GPa": 0.2, "kinetic_energy_and_motion": "La 63%, Sn 37%"}, {"frequency_cm-1": 72, "symmetry": "Eu", "allowed_in": "infrared", "gruneisen_parameter": 0.9, "slope_cm-1_per_GPa": 1.1, "kinetic_energy_and_motion": "La 94%"}, {"frequency_cm-1": 76, "symmetry": "B2u", "allowed_in": "neither Raman nor infrared", "gruneisen_parameter": 1.2, "slope_cm-1_per_GPa": 1.6, "kinetic_energy_and_motion": "La 100%"}, {"frequency_cm-1": 81, "symmetry": "A1g", "allowed_in": "Raman", "gruneisen_parameter": 1.0, "slope_cm-1_per_GPa": 1.4, "kinetic_energy_and_motion": "La 78%, Sn 22%"}, {"frequency_cm-1": 94, "symmetry": "Eu", "allowed_in": "infrared", "gruneisen_parameter": 1.7, "slope_cm-1_per_GPa": 2.7, "kinetic_energy_and_motion": "Sn 67%, La 33%"}, {"frequency_cm-1": 99, "symmetry": "Eg", "allowed_in": "Raman", "gruneisen_parameter": 2.2, "slope_cm-1_per_GPa": 3.5, "kinetic_energy_and_motion": "Sn 63%, La 37%"}, {"frequency_cm-1": 120, "symmetry": "A1g", "allowed_in": "Raman", "gruneisen_parameter": 2.3, "slope_cm-1_per_GPa": 4.6, "kinetic_energy_and_motion": "Sn 78%, La 22%"}, {"frequency_cm-1": 122, "symmetry": "A2u", "allowed_in": "infrared", "gruneisen_parameter": 1.6, "slope_cm-1_per_GPa": 3.2, "kinetic_energy_and_motion": "Sn 63%, La 37%"}, {"frequency_cm-1": 132, "symmetry": "Eu", "allowed_in": "infrared", "gruneisen_parameter": 0.1, "slope_cm-1_per_GPa": 0.2, "kinetic_energy_and_motion": "La 97%"}, {"frequency_cm-1": 153, "symmetry": "A2u", "allowed_in": "infrared", "gruneisen_parameter": -1.3, "slope_cm-1_per_GPa": -3.2, "kinetic_energy_and_motion": "O 48%, La 45%"}, {"frequency_cm-1": 355, "symmetry": "Eu", "allowed_in": "infrared", "gruneisen_parameter": 1.97, "slope_cm-1_per_GPa": 11.4, "kinetic_energy_and_motion": "O 93%; stretches La–O"}], "bulk_modulus_GPa": 61, "percent_change_of_axes_for_1_percent_of_volume": {"a": 0.26, "c": 0.48}}, "structure": {"cell": {"a": 4.851, "c": 17.877}, "sites": [["La", "4c", 0, 0.5, 0], ["La", "4e", 0, 0, 0.1767], ["Sn", "4e", 0, 0, 0.3624], ["O", "2a", 0, 0, 0]], "relaxed_in": "r²SCAN", "starting_structure": "a calculated one from the Alexandria database"}, "ground_state": {"method": "r²SCAN", "program": "dft", "energy_above_hull_meV_per_atom": 34, "magnetic_order": "ferromagnetic"}, "notes_on_the_results": {"notes": ["The line at 28 cm⁻¹ moves too unevenly on the two sides to have a single slope. Squeezing and stretching give Grüneisen parameters of 15.96 and 9.05. Any other figure for such a line is the mean of the two sides', and counts as no value.", "If it's really a metal, free electrons largely hide the infrared lines.", "Its harmonic spectrum, by frozen waves, has a mode of 49i cm⁻¹ at q = (1/2, 0, 0), so the crystal may distort at 0 K, and all of this is for the undistorted structure. r²SCAN can invent an imaginary mode in a magnetic metal: in our test it gave a stable ferromagnet (hcp Co) a large one, in two programs."]}, "run_times": {"this_property": ["r²SCAN relaxation in a fixed cell, 5 runs (7 atoms, 392 k-points, spin-polarised): from 12 s (1 step) to 22 s (3 steps) on 16 vCPUs (AMD EPYC), summing to 77 s.", "r²SCAN finite-difference Γ-point phonons with their ground state, 3 runs (7 atoms, 392 k-points, spin-polarised): 2.7 to 4.8 min each on 16 vCPUs, summing to 12 min.", "Together these used 3.6 vCPU-hours."]}}